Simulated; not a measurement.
{"material": "amorphous Si₀.₈Hf₀.₂O₂ on monolayer MoS₂", "family": "amorphous insulators on monolayer channels", "design": {"channel": "MoS2", "host": "Si", "guest": "Hf", "share": 0.2, "nitrogen": 0}, "what": "one cell of amorphous Si₀.₈Hf₀.₂O₂", "formula": "Hf7O70Si28", "method": "Quenched from the melt with the learned potential PET-MAD, which also gave the vibrations, and relaxed with its cell in r²SCAN (our DFT code). The gap with vibrations is from one snapshot, so its difference from the gap at rest is noisy. A gap is at Γ. It passes over one filled level for every 20 anions, and up to as many empty ones that are spread over fewer than ten atoms. The optical permittivity is from r²SCAN in VASP.", "check_against_measurements": {"summary": "This method failed its check, against 20 barriers for holes by photoemission on MoS₂ and WS₂ of one or more layers. A change of insulator was 1.31 eV off (root mean square), where 0.5 was allowed and predicting no change gives 1.28. The values were 1.0 eV off, and the worst, one each of TiO₂ and ZnO, 2.5 eV. Three changes of channel on silica were 0.95 eV off, against 0.57. Six conduction edges by internal photoemission were from 0.4 eV too low to 1.4 eV too high. These figures are from before hydrogen was tethered to the anions in the melt. The channel's gap, which the barrier for electrons subtracts, is unchecked, as are the density, the permittivity and the bonds.", "properties": {}}, "caveats": ["By our own rule, a cell is partly crystallised if its cations' strongest Bragg peak is over half a perfect crystal's. Glassy ones have 0.15 to 0.4 of it, and some lie between.", "The hybrid's gaps of these glasses can miss those of real films by about 2 eV either way. Silica's is 9.9 eV against a measured 8.9 (Afanas'ev and Stesmans, 2000)."], "quench_ps": 13.8, "partly_crystallised": false, "density_g_cm3": 3.363, "optical_permittivity_zz": 2.388, "gap_ev": {"r2scan": 6.024, "hse06": 6.934, "dielectric_dependent_pbe0": 9.42, "dielectric_dependent_pbe0_with_vibrations": 9.069}, "cations": {"Hf": {"anions_around": 5.429, "median_bond_angstrom": 2.01}, "Si": {"anions_around": 4.0, "median_bond_angstrom": 1.621}}, "largest_force_left_ev_angstrom": 0.024, "structure_from_learned_potential": {"lattice_angstrom": [[11.713, 0.0, 0.0], [0.0, 11.713, 0.0], [0.0, 0.0, 11.713]], "sites_fractional": [["O", 0.2054, 0.2353, 0.0732], ["Si", 0.1983, 0.9066, 0.8524], ["Si", 0.9829, 0.972, 0.0064], ["O", 0.6851, 0.7873, 0.6795], ["Hf", 0.4515, 0.3802, 0.2502], ["O", 0.0846, 0.5717, 0.8812], ["O", 0.5504, 0.3113, 0.1088], ["Hf", 0.6748, 0.968, 0.3366], ["O", 0.8939, 0.8702, 0.0395], ["O", 0.5598, 0.539, 0.7815], ["Si", 0.9021, 0.0921, 0.785], ["O", 0.4207, 0.3519, 0.7621], ["O", 0.8102, 0.6293, 0.2339], ["Si", 0.4318, 0.8322, 0.9805], ["O", 0.0988, 0.9315, 0.945], ["O", 0.2446, 0.6627, 0.1836], ["O", 0.1272, 0.4409, 0.0499], ["O", 0.2915, 0.5711, 0.9753], ["O", 0.8104, 0.1952, 0.7862], ["Si", 0.3426, 0.6161, 0.0973], ["O", 0.7719, 0.3275, 0.1258], ["O", 0.6032, 0.6696, 0.2662], ["Si", 0.1941, 0.5368, 0.5586], ["O", 0.1523, 0.3612, 0.2528], ["O", 0.4836, 0.937, 0.0487], ["O", 0.5024, 0.2328, 0.3947], ["O", 0.0273, 0.1333, 0.7396], ["Si", 0.2053, 0.3664, 0.3798], ["O", 0.5606, 0.0056, 0.4805], ["O", 0.8652, 0.2142, 0.2939], ["O", 0.693, 0.8124, 0.4373], ["Si", 0.6928, 0.6445, 0.1626], ["Si", 0.2856, 0.3548, 0.7357], ["Si", 0.4484, 0.9383, 0.4349], ["O", 0.0914, 0.592, 0.6299], ["O", 0.3711, 0.2059, 0.2258], ["O", 0.2785, 0.6385, 0.5113], ["O", 0.6168, 0.1266, 0.8931], ["Si", 0.4541, 0.133, 0.3138], ["O", 0.369, 0.8518, 0.505], ["Si", 0.3025, 0.1469, 0.1102], ["O", 0.7769, 0.8856, 0.2368], ["O", 0.9231, 0.7872, 0.6034], ["O", 0.7682, 0.256, 0.4875], ["O", 0.5221, 0.7942, 0.8838], ["O", 0.1091, 0.0444, 0.3408], ["Si", 0.8546, 0.1699, 0.4251], ["Hf", 0.0238, 0.7161, 0.7176], ["O", 0.2675, 0.4493, 0.6367], ["O", 0.2321, 0.2325, 0.7011], ["Si", 0.159, 0.1145, 0.6996], ["Si", 0.1854, 0.493, 0.9366], ["O", 0.9229, 0.439, 0.246], ["O", 0.8484, 0.9933, 0.7021], ["Si", 0.1106, 0.1267, 0.4525], ["Si", 0.1216, 0.7225, 0.1752], ["O", 0.187, 0.2395, 0.4323], ["Si", 0.887, 0.3127, 0.199], ["O", 0.1409, 0.4636, 0.4539], ["O", 0.6392, 0.3349, 0.8127], ["Si", 0.5463, 0.4088, 0.7422], ["Si", 0.3876, 0.7165, 0.5389], ["O", 0.9185, 0.0553, 0.918], ["O", 0.1578, 0.067, 0.568], ["O", 0.245, 0.0315, 0.1594], ["Si", 0.6717, 0.2014, 0.7934], ["Si", 0.7682, 0.8757, 0.0983], ["O", 0.2231, 0.0235, 0.7815], ["O", 0.0223, 0.0265, 0.1291], ["Hf", 0.5619, 0.085, 0.0433], ["O", 0.663, 0.5268, 0.0945], ["O", 0.6178, 0.1626, 0.6703], ["Si", 0.5844, 0.7422, 0.3792], ["Hf", 0.7887, 0.8794, 0.5929], ["O", 0.082, 0.724, 0.042], ["Hf", 0.6087, 0.2524, 0.532], ["Si", 0.9256, 0.5677, 0.1944], ["Si", 0.9968, 0.6472, 0.9635], ["O", 0.4218, 0.7237, 0.0669], ["O", 0.4049, 0.5111, 0.1597], ["O", 0.7956, 0.0402, 0.4343], ["O", 0.7045, 0.9908, 0.0632], ["Si", 0.6541, 0.3961, 0.1469], ["O", 0.1266, 0.8503, 0.2266], ["O", 0.9242, 0.5705, 0.0535], ["Si", 0.1248, 0.9883, 0.2149], ["O", 0.5139, 0.8586, 0.3342], ["O", 0.5729, 0.3955, 0.605], ["O", 0.3983, 0.1375, 0.0179], ["O", 0.032, 0.641, 0.2428], ["Hf", 0.5608, 0.7036, 0.7557], ["O", 0.3101, 0.8613, 0.9187], ["O", 0.3379, 0.3988, 0.3738], ["O", 0.6135, 0.418, 0.2806], ["O", 0.7041, 0.7524, 0.0757], ["O", 0.9795, 0.1639, 0.4798], ["O", 0.9916, 0.2734, 0.1187], ["O", 0.9292, 0.7081, 0.8606], ["Si", 0.1183, 0.327, 0.1251], ["O", 0.5634, 0.078, 0.2437], ["O", 0.2193, 0.3944, 0.8499], ["O", 0.1493, 0.8136, 0.7618], ["O", 0.4194, 0.714, 0.6709], ["O", 0.3737, 0.036, 0.3715], ["O", 0.5023, 0.6757, 0.4673]]}, "structure_after_r2scan": {"lattice_angstrom": [[11.715, -0.351, -0.255], [-0.351, 11.494, -0.023], [-0.255, -0.023, 11.586]], "sites_fractional": [["O", 0.1894, 0.2197, 0.0677], ["Si", 0.1901, 0.9067, 0.8567], ["Si", 0.983, 0.9781, 0.0039], ["O", 0.6792, 0.8158, 0.6807], ["Hf", 0.4522, 0.3858, 0.2551], ["O", 0.0733, 0.5625, 0.8789], ["O", 0.5389, 0.3032, 0.1048], ["Hf", 0.6859, 0.9715, 0.3099], ["O", 0.8748, 0.8862, 0.025], ["O", 0.6038, 0.5441, 0.7607], ["Si", 0.9149, 0.1124, 0.7826], ["O", 0.4301, 0.3817, 0.769], ["O", 0.8058, 0.6206, 0.2275], ["Si", 0.4272, 0.8325, 0.9798], ["O", 0.0931, 0.9265, 0.9492], ["O", 0.2399, 0.6552, 0.1901], ["O", 0.125, 0.4288, 0.0439], ["O", 0.2821, 0.5812, 0.9765], ["O", 0.823, 0.2115, 0.7905], ["Si", 0.3375, 0.62, 0.1033], ["O", 0.7591, 0.3209, 0.1157], ["O", 0.601, 0.6709, 0.258], ["Si", 0.1886, 0.541, 0.554], ["O", 0.1491, 0.3471, 0.25], ["O", 0.4931, 0.9458, 0.0333], ["O", 0.4994, 0.2443, 0.3963], ["O", 0.0398, 0.1627, 0.7416], ["Si", 0.2088, 0.3681, 0.3775], ["O", 0.575, 0.0284, 0.4741], ["O", 0.8438, 0.2003, 0.2879], ["O", 0.6911, 0.8165, 0.4351], ["Si", 0.6872, 0.642, 0.1566], ["Si", 0.2956, 0.3688, 0.7348], ["Si", 0.4629, 0.9454, 0.4324], ["O", 0.0857, 0.5889, 0.6231], ["O", 0.3628, 0.2106, 0.225], ["O", 0.2697, 0.6494, 0.5044], ["O", 0.6482, 0.1303, 0.9198], ["Si", 0.45, 0.1398, 0.3132], ["O", 0.3934, 0.8557, 0.5115], ["Si", 0.2947, 0.1439, 0.1066], ["O", 0.7981, 0.8683, 0.2475], ["O", 0.9119, 0.7825, 0.6074], ["O", 0.7711, 0.2411, 0.4943], ["O", 0.5062, 0.7775, 0.8865], ["O", 0.1133, 0.0417, 0.3452], ["Si", 0.8569, 0.1661, 0.4249], ["Hf", 0.0117, 0.7028, 0.7164], ["O", 0.2686, 0.46, 0.6335], ["O", 0.2545, 0.2363, 0.6997], ["Si", 0.1643, 0.1244, 0.7042], ["Si", 0.1794, 0.4909, 0.933], ["O", 0.913, 0.4272, 0.2519], ["O", 0.8635, 0.0112, 0.6935], ["Si", 0.1153, 0.13, 0.4541], ["Si", 0.1187, 0.7135, 0.1809], ["O", 0.2036, 0.2406, 0.4375], ["Si", 0.8739, 0.3018, 0.1939], ["O", 0.1381, 0.4602, 0.4465], ["O", 0.644, 0.334, 0.824], ["Si", 0.5637, 0.4093, 0.7391], ["Si", 0.3928, 0.714, 0.5326], ["O", 0.9352, 0.0726, 0.9164], ["O", 0.1504, 0.0679, 0.5742], ["O", 0.2456, 0.0231, 0.1615], ["Si", 0.6852, 0.2028, 0.8079], ["Si", 0.7695, 0.8779, 0.1095], ["O", 0.2161, 0.0292, 0.7908], ["O", 0.0233, 0.0216, 0.1343], ["Hf", 0.5562, 0.1044, 0.0538], ["O", 0.6526, 0.5245, 0.0799], ["O", 0.6235, 0.1457, 0.6903], ["Si", 0.5819, 0.7437, 0.3716], ["Hf", 0.7932, 0.8894, 0.5859], ["O", 0.072, 0.7168, 0.0466], ["Hf", 0.6125, 0.2186, 0.5384], ["Si", 0.9178, 0.5564, 0.196], ["Si", 0.9875, 0.6324, 0.963], ["O", 0.4153, 0.7371, 0.0828], ["O", 0.4031, 0.5125, 0.1569], ["O", 0.8065, 0.0289, 0.4333], ["O", 0.6977, 0.9964, 0.1249], ["Si", 0.6474, 0.3936, 0.1377], ["O", 0.126, 0.8426, 0.2358], ["O", 0.9178, 0.5506, 0.0536], ["Si", 0.1264, 0.9818, 0.2206], ["O", 0.5194, 0.8667, 0.3274], ["O", 0.5799, 0.3671, 0.6067], ["O", 0.3898, 0.1366, 0.0163], ["O", 0.0286, 0.6303, 0.2492], ["Hf", 0.5723, 0.7083, 0.7575], ["O", 0.3028, 0.8617, 0.922], ["O", 0.3397, 0.4149, 0.371], ["O", 0.6195, 0.4228, 0.2723], ["O", 0.698, 0.7551, 0.0726], ["O", 0.9885, 0.1784, 0.4669], ["O", 0.9765, 0.2647, 0.1157], ["O", 0.9179, 0.6932, 0.8597], ["Si", 0.1088, 0.3138, 0.1201], ["O", 0.5554, 0.0913, 0.2427], ["O", 0.2212, 0.3992, 0.8441], ["O", 0.1364, 0.8115, 0.7632], ["O", 0.4327, 0.6943, 0.6632], ["O", 0.3766, 0.0343, 0.3725], ["O", 0.4926, 0.6713, 0.4491]]}, "run_times": ["r²SCAN and HSE06 on the channel in our DFT code, 2 runs (3 to 12 atoms): 8 to 30 s each on 16 vCPUs (AMD EPYC, Intel Xeon).", "melt, quench and vibrations of the glass with PET-MAD, 6 runs (105 atoms): 878 to 936 s each on 4 vCPUs (Intel Xeon).", "r²SCAN relaxation of the glass in our DFT code, 6 runs (105 atoms): 92 to 231 s each on 16 vCPUs (AMD EPYC, Intel Xeon).", "levels of the glass in our DFT code, once with HSE06 and twice with dielectric-dependent PBE0, 6 runs (105 atoms): 227 to 608 s each on 16 vCPUs (AMD EPYC, Intel Xeon).", "melt and quench of the film with PET-MAD, 16 runs (132 atoms): 794 to 2,226 s each on 4 vCPUs (AMD EPYC, Intel Xeon).", "relaxation of the sheet on the film with PET-MAD and D3, 16 runs (168 atoms): 414 to 734 s each on 4 vCPUs (AMD EPYC).", "r²SCAN+rVV10 relaxation of the stack in our DFT code, 16 runs (168 atoms): 65 to 199 s each on 16 vCPUs (AMD EPYC, Intel Xeon)."]}